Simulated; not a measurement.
{"formula": "Rb3Li2NpCl9", "space_group": "P-3m1", "property": "electric field gradients and quadrupole couplings", "method": {"name": "r²SCAN+U (U = 1 eV on Np)", "program": "dft", "known_error": "In our tests on 74 crystals, none a known magnet or with a U, 83 quadrupole couplings lay typically 10% from the measured ones, but small ones can be far off, and in four salts with nearly degenerate d orbitals Fe's Mössbauer splittings were mostly 1.6 to 3 times too large."}, "notes": ["The gradients are for atoms at rest. Vzz is the tensor's principal value of largest size. A coupling is the size of eQVzz/h, for the isotope's tabulated quadrupole moment Q (Stone, IAEA, INDC(NDS)-0833, 2021). A site's number counts its element's sites in the structure's order.", "Spin–orbit coupling is left out, which can move the gradients at and beside Np. In our tests it moved some heavy elements' by next to nothing, and Bi's in Bi₂Se₃ by over half.", "The gradients are those of the magnetic state, whose order, uneven filling of the orbitals or slight distortion can give a site a gradient or an asymmetry that the structure's symmetry forbids. Where it makes a site's atoms differ, the largest is given. An NQR line leaves out the hyperfine field of that order, which would split it.", "The remaining notes are on the crystal's structure and ground state.", "The ground state's moments on neptunium are the spins alone, without the orbital moments that spin–orbit coupling brings. The real moments on neptunium, and their order, may be quite different, or they may vanish.", "r²SCAN+U can choose the wrong magnetic order, or give one to a crystal that really has none."], "caution": "The crystal's structure or ground state is in some doubt; see the notes after the results.", "structure": {"cell": {"a": 7.288, "c": 9.199}, "sites": [["Rb", "1a", 0, 0, 0], ["Rb", "2d", "1/3", "2/3", 0.286], ["Li", "2d", "1/3", "2/3", 0.8888], ["Np", "1b", 0, 0, 0.5], ["Cl", "3e", 0.5, 0, 0], ["Cl", "6i", 0.1678, 0.8322, 0.6647]], "relaxed_in": "r²SCAN+U (U = 1 eV on Np)", "starting_structure": "a calculated one from the Alexandria database"}, "values": {"sites": {"Rb1": {"Vzz_1e21_V_per_m2": 2.78, "asymmetry": 0.0, "isotope": "87Rb", "quadrupole_coupling_size_MHz": 8.98, "highest_NQR_line_MHz": 4.49}, "Rb2": {"Vzz_1e21_V_per_m2": -0.81, "asymmetry": 0.0, "isotope": "87Rb", "quadrupole_coupling_size_MHz": 2.61, "highest_NQR_line_MHz": 1.3}, "Li": {"Vzz_1e21_V_per_m2": 0.108, "asymmetry": 0.0, "isotope": "7Li", "quadrupole_coupling_size_MHz": 0.104, "highest_NQR_line_MHz": 0.052}, "Np": {"Vzz_1e21_V_per_m2": null}, "Cl1": {"Vzz_1e21_V_per_m2": 2.64, "asymmetry": 0.22, "Vzz_axis": "towards a neighbouring Li", "isotope": "35Cl", "quadrupole_coupling_size_MHz": 5.22, "highest_NQR_line_MHz": 2.63}, "Cl2": {"Vzz_1e21_V_per_m2": 4.52, "asymmetry": 0.08, "Vzz_axis": "towards a neighbouring Np", "isotope": "35Cl", "quadrupole_coupling_size_MHz": 8.92, "highest_NQR_line_MHz": 4.47}}}, "ground_state": {"method": "r²SCAN+U", "program": "dft", "energy_above_hull_meV_per_atom": 19, "magnetic_order": "ferromagnetic", "kind_of_order_is_decided_in_this_method": false}, "notes_on_the_results": {"notes": ["In 10²¹ V/m², Vzz comes out as −2.48 (asymmetry 0.00) at Np. That isn't given as a value, since the f shell may be partly filled, and this calculation can't be relied on for which of its orbitals are filled.", "By Löwdin's projections, Cl1's p orbital along the axis of Vzz holds 1.91 electrons, and the two across it 1.95 each on average; Cl2's p orbital along the axis of Vzz holds 1.74 electrons, and the two across it 1.86 each on average. These counts move charge from anions to cations, so they compare only between sites with like neighbours, and to about 0.03 electron. In our tests an imbalance of under 0.2 electron followed the gradient poorly.", "The remaining notes are on the crystal's structure and ground state.", "The magnetic order is undecided, since the lowest states are too close to rank with confidence. The spins lie 7.3 Å or more apart and hardly couple, so they would be paramagnetic at all but the lowest temperatures.", "The gap depends on the order: in r²SCAN+U and on the same k-points, another state, with opposed spins and no net moment, has a gap that is 0.05 eV wider.", "The electrons with a U may settle in several states, and this is the lowest that a search found in this cell."]}, "run_times": {"this_property": ["r²SCAN+U single point with electric field gradients (15 atoms, 144 k-points, spin-polarised): 27 s on 16 vCPUs (Intel Xeon).", "r²SCAN+U single point (15 atoms, 144 k-points, spin-polarised): 37 s on 16 vCPUs (Intel Xeon).", "Together these used 17 vCPU-minutes."]}}